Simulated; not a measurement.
{"formula": "RhCuSn4", "space_group": "I4_1/amd", "property": "Mössbauer parameters", "of": {"nucleus": "119Sn"}, "method": {"name": "r²SCAN", "program": "dft", "known_error": "In our tests its isomer shifts missed 27 measured ones by 0.12 mm/s on average, and its splittings were typically a quarter off, and too large for tin(II)."}, "notes": ["The parameters are for atoms at rest. Velocities are for the γ ray of 23.87 keV. The splitting has the sign of eQVzz, for the excited level's tabulated quadrupole moment Q of −132 mb (Stone, IAEA, INDC(NDS)-0833, 2021).", "The isomer shift is against CaSnO₃ or SnO₂, from the density at the nucleus by a straight line that is fitted to the measured shifts of 27 sites. How well it ranks similar crystals hasn't been tested.", "Spin–orbit coupling is left out, which can move the gradients at and beside Sn. In our tests it moved some heavy elements' by next to nothing, and Bi's in Bi₂Se₃ by over half.", "The remaining notes are on the crystal's structure and ground state.", "r²SCAN puts grey tin, the reference for Sn, about 0.1 eV per atom too far below white tin, the metal (against the real difference in Mehl et al., arXiv:2010.07168). So a metal's formation energy can be about 0.1 eV too high for each Sn atom, as our fit to measured intermetallics also finds, with a wide scatter. That changes its energy above the hull only where elemental Sn is a competing phase."], "values": {"sites": {"Sn": {"isomer_shift_mm_per_s": 2.09, "quadrupole_splitting_mm_per_s": 0.52, "Vzz_1e21_V_per_m2": -5.8, "asymmetry": {"from": 0.72, "to": 0.77}, "Vzz_axis": "at 89° to its shortest bond (to Cu)"}}}, "structure": {"origin_choice": 2, "cell": {"a": 6.358, "c": 12.782}, "sites": [["Rh", "4a", 0, 0.75, 0.125], ["Cu", "4b", 0, 0.25, 0.375], ["Sn", "16f", 0.2511, 0, 0]], "relaxed_in": "r²SCAN", "starting_structure": "a calculated one from the Alexandria database"}, "ground_state": {"method": "r²SCAN", "program": "dft", "energy_above_hull_meV_per_atom": 33, "magnetic_order": "none"}, "notes_on_the_results": {"notes": ["By Löwdin's projections, Sn's valence shell holds 1.47 s and 2.59 p electrons, of which the p orbital along the axis of Vzz holds 0.87 electrons, and the two across it 0.86 each on average. These counts move charge from anions to cations, so they compare only between sites with like neighbours, and to about 0.03 electron. In our tests an imbalance of under 0.2 electron followed the gradient poorly. In a few test crystals an s electron was worth about +3.6 mm/s of shift, and a p electron −0.4.", "The remaining notes are on the crystal's structure and ground state.", "The crystal's relaxation began in space group Imma with 12 atoms in the primitive cell, and ended within 0.03 Å of the higher symmetry of space group I4_1/amd."]}, "run_times": {"this_property": ["r²SCAN single point with electric field gradients (12 atoms, 720 k-points): 19 s on 16 vCPUs (AMD EPYC).", "r²SCAN single point with electric field gradients (12 atoms, 320 k-points): 34 s on 4 vCPUs (AMD EPYC).", "r²SCAN single point (12 atoms, 320 k-points): 55 s on 16 vCPUs (AMD EPYC).", "Together these used 22 vCPU-minutes."]}}